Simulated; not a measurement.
{"formula": "Y3Cu2Zn7", "space_group": "R-3m", "property": "plasma frequency and Fermi velocity", "method": {"name": "r²SCAN", "program": "The DFT code and BoltzTraP2 26.3.1", "known_error": "In our tests on 28 metals, its plasma frequencies missed the measured ones by 13% in the median and were mostly too high, most of all in the magnets Fe and FeSn, at 1.7 and 2.6 times the measured."}, "notes": ["BoltzTraP2 interpolated the bands from 2128 irreducible k-points. The sums over the Fermi surface are at 300 K, without spin–orbit coupling. The plasma frequency is Drude's, unscreened. All electrons are taken to have one mean free path λ, which isn't calculated. Correlations that make electrons heavier are left out."], "structure": {"cell": {"a": 5.316, "c": 25.425}, "sites": [["Y", "3a", 0, 0, 0], ["Y", "6c", 0, 0, 0.1408], ["Cu", "6c", 0, 0, 0.3343], ["Zn", "3b", 0, 0, 0.5], ["Zn", "18h", 0.1647, 0.8353, 0.2539]], "relaxed_in": "r²SCAN", "starting_structure": "a calculated one from the Alexandria database"}, "values": {"plasma_frequency_eV": 4.58, "rms_fermi_velocity_1e5_m_per_s": 5.05, "resistivity_times_mean_free_path_1e-16_ohm_m2": 12.7, "lowest_plasma_frequency_eV": 4.03, "highest_plasma_frequency_eV": 4.84, "resistivity_times_mean_free_path_along_best_axis_1e-16_ohm_m2": 11.6, "resistivity_times_mean_free_path_along_worst_axis_1e-16_ohm_m2": 15.5}, "ground_state": {"method": "r²SCAN", "program": "dft", "energy_above_hull_meV_per_atom": 53, "magnetic_order": "none"}, "notes_on_the_results": {"notes": ["The plasma frequency is 4.84 eV in the ab plane and 4.03 along c, with a root mean square of 4.58. On their own k-mesh, these sums have 0.55 states per eV and atom at the Fermi level.", "The resistivity times λ is 11.6 × 10⁻¹⁶ Ω m² in the ab plane and 15.5 along c, with a harmonic mean of 12.7."]}, "run_times": {"this_property": ["r²SCAN single point with band energies (12 atoms, 256 k-points, bands at 48 k-points): 18 s on 4 vCPUs (AMD EPYC).", "r²SCAN single point with band energies, 9 runs (12 atoms, 256 k-points): from 14 s (bands at 132 k-points) to 35 s (bands at 826 k-points) on 16 vCPUs (AMD EPYC), summing to 3.2 min.", "BoltzTraP2, band interpolation and Boltzmann transport, 5 runs (12 atoms, 8 bands): from 5 s (290 irreducible k-points) to 32 s (2,128 irreducible k-points) on 4 vCPUs (Intel Xeon), summing to 60 s.", "Together these used 57 vCPU-minutes."]}}